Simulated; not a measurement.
{"formula": "BeSeO3·H2O", "space_group": "P2_12_12_1", "property": "point defect", "of": {"defect": "Al on Be's site"}, "method": {"name": "r²SCAN supercell at one k-point, searched from several starting structures in PBEsol, corrected for its size, and set against HSE06's band edges", "program": "VASP 6.6.1, with our DFT code for the band edges and the permittivity, and pydefect 0.10.1 for the correction"}, "notes": ["Charges from +1 to −3 were calculated, in a supercell of 128 atoms whose images lie 11.2 Å apart. There, at one mean-value k-point, away from Γ, VASP relaxed 20 defect structures with PBEsol, and then, with r²SCAN, the best at each charge that the defect held. A relaxation stops, often at its first step in the second functional, once it is predicted to gain under 4 meV more in the first or 8 meV in the second, and that gain is counted. One that runs out of steps may have up to 50 meV left. The size correction (after Kumagai and Oba) uses a static permittivity of 4.4 to 6.1 by axis.", "This Al has its usual valence at a charge of +1, so at −3 the last electrons may be trapped on the host's atoms beside it. Only the nearest neighbours are listed, so longer bonds may be left out.", "The remaining notes are on the crystal's structure and ground state.", "The gap in r²SCAN is typically 20 to 30% too narrow, by our tests."], "caution": "Some of these results are doubtful; see the notes after them.", "values": {"stable_charges": null, "transition_levels": null, "formation_energy_with_fermi_level_at_valence_band_top_eV": null, "formation_energy_with_fermi_level_in_mid_gap_eV": null}, "structure": {"cell": {"a": 5.593, "b": 7.524, "c": 7.819}, "sites": [["Be", "4a", 0.114, 0.2383, 0.2323], ["H", "4a", 0.1325, 0.5918, 0.5588], ["H", "4a", 0.2269, 0.5381, 0.1845], ["Se", "4a", 0.2077, 0.0842, 0.5764], ["O", "4a", 0.091, 0.0874, 0.0836], ["O", "4a", 0.1614, 0.767, 0.2117], ["O", "4a", 0.21, 0.8302, 0.8841], ["O", "4a", 0.2336, 0.4152, 0.142]], "relaxed_in": "r²SCAN", "starting_structure": "a calculated one from the Materials Project"}, "ground_state": {"method": "r²SCAN", "program": "our DFT code", "energy_above_hull_meV_per_atom": 0, "magnetic_order": "none"}, "notes_on_the_results": {"notes": ["The band edges are HSE06's, by our DFT code, 6.6 eV apart. Aligned by the mean electrostatic potential, HSE06's valence-band top lies 0.70 eV below r²SCAN's, and its conduction-band bottom 0.45 eV above r²SCAN's, whose gap is 5.43 eV with the supercell's settings. Unless it is said below, a deep level stays put while those edges move, so its depth changes by that edge's shift.", "The defect's levels aren't settled, since at a charge of −3 a run didn't finish or didn't settle.", "The study goes on without counting those runs of the defect, so none of the numbers below is settled. As the Fermi level rises through the gap, the defect's charge goes from +1 to −1, then −3. (+1/−1) lies 4.03 eV above the valence-band top and 2.55 eV below the conduction-band bottom. It takes more than one electron at once (negative U), and there the charge 0 lies 0.46 eV higher. (−1/−3) lies 5.20 eV above the valence-band top and 1.38 eV below the conduction-band bottom. It takes more than one electron at once (negative U), and there the charge −2 lies 0.57 eV higher. A missing state could only deepen the donor level.", "At a charge of +1, it has 4 O at 1.75 Å, where Be had 4 O at 1.62 to 1.65 Å. At a charge of −1, it has 4 O at 1.74 to 1.83 Å, where Be had 4 O at 1.62 to 1.65 Å, and lies 0.3 Å off the site, and 2 O atoms have moved 1.4 to 1.6 Å off their sites. At a charge of −3, it has 4 O at 1.77 to 1.93 Å, where Be had 4 O at 1.62 to 1.65 Å, and lies 0.3 Å off the site, and 2 O atoms have moved 1.6 to 1.7 Å off their sites.", "Formation energy, not settled: 1.69 eV with the Fermi level in mid-gap (−1.60 eV at the valence-band top and −2.88 eV at the conduction-band bottom), under the conditions of growth that favour the defect most, with chemical potentials, counted from the elements at 0 K, of −6.59 eV for Al and −4.80 eV for Be, in equilibrium with elemental Se, solid AlO(OH) from the Materials Project and solid Al₂(SeO₃)₃·3H₂O (structure by analogy). Where the energy is below zero, the defect would form until it had moved the Fermi level.", "At a charge of −1 the defect can capture a hole from the valence-band top, which frees 3.58 eV. Its luminescence isn't settled, since its levels aren't, so these numbers are only for information. The atoms then rearrange, by 11.3 amu^½ Å in mass-weighted distance, and give 1.70 eV to phonons, so the emission peaks at 1.87 eV. Of that relaxation, 0.27 eV is the correction for the cell's size, mostly for the ions' polarisation beyond it. The motion and its forces are only those within the cell. An atom moves by 1.5 Å or more, so that distance is too long if a like site lies nearer. By the forces that set off that motion, the phonons' mean energy is 76 meV, and so the Huang–Rhys factor is 22. That makes the band 0.85 eV wide at half its height in the cold, and 0.89 eV at 300 K. The two states' parabolas cross 0.52 eV up, which is the classical barrier to capture without light. Any error in HSE06's gap passes into these energies. This capture is at the level (0/−1), 3.58 eV above the valence-band top and 3.00 eV below the conduction-band bottom. That isn't among the levels above, since the state at a charge of 0 misses being stable by 0.46 eV where it comes nearest. In that state, with one unpaired electron and 58% of the atoms' spin on one Se, it has 4 O at 1.68 to 1.80 Å, where Be had 4 O at 1.62 to 1.65 Å.", "At a charge of −3 at least one starting structure didn't settle, or rearranged the whole cell, and is left out."], "on_the_method": {"known_error": "Twenty donors' levels were 0.15 eV from measured ones on average, but the seven deeper than 0.1 eV were 0.4 off and the worst 1.4; formation energies were 0.5 eV off for Schottky and Frenkel pairs, nearly all in halides, and a like calculation of neutral oxygen vacancies was 0.8 eV off."}}, "run_times": {"this_property": ["Our DFT code, r²SCAN single point (32 atoms, 36 k-points): 30 s on 4 vCPUs (Intel Xeon).", "Our DFT code, HSE06 single point with band energies (32 atoms, 16 k-points, bands at 1 k-point): 62 s on 16 vCPUs (AMD EPYC).", "Our DFT code, r²SCAN single point with band energies (32 atoms, 54 k-points, bands at 4 k-points): 25 s on 4 vCPUs (AMD EPYC).", "Our DFT code, r²SCAN DFPT Γ-point phonons, permittivity and Born charges with their ground state (32 atoms, 36 k-points, further k-points of its own for the field's response): 80 s on 16 vCPUs (AMD EPYC).", "pydefect, finite-size charge corrections, 21 runs: 2 to 3 s each on 4 vCPUs (AMD EPYC), summing to 57 s.", "Its runs, timed or not, include those on the perfect crystal, and any on an element, but not those behind its hull of competing phases."]}}